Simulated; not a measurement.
{"series": "Capture at the levels of S_C–Si_C in 4H-SiC", "what_changes": "the charge", "about": "These values are gathered from the members' own records, and the series may have further members that aren't given here. A pair of members is compared in the methods that have both. The methods disagree on it if two put it in opposite orders, each by more than any stated margin, and it's otherwise too close to tell if one is within that margin. Signs are counted likewise. A percentage is null where the mean size is within the margin. Agreement between methods doesn't show that they're right.", "quantities": [{"quantity": "the level above the valence band, in eV", "methods_and_checks": ["DFT, in supercells of 120 to 224 sites, with the screened hybrid HSE06, r²SCAN with 1/ε∞ of exact exchange (DD-r²SCAN), the middle-range hybrid HISS and plain r²SCAN. Each has its own band edges and its own curves, along the line between the two charges' minima. A small v is a vacancy. HSE06's levels passed their lab check, missing 55 measured ones, mostly in Si, Ge and GaN, by 0.13 eV on average (10% of the gap), while HISS's and r²SCAN's failed it. HSE06's differences within a host missed by 0.14 eV, nearly their own mean size, its only three in oxides were about 0.4 eV too shallow, and no gate oxide or silicon nitride was checked."], "members": [{"member": "(+2/+1)", "note": "It lies on the hexagonal site of C and the quasi-cubic site of C. Its own record has further notes.", "HSE06": 2.6, "DD-r²SCAN": 2.7, "HISS": 3.01, "r²SCAN": 2.1}, {"member": "(+1/0)", "note": "It lies on the hexagonal site of C and the quasi-cubic site of C. Its own record has further notes.", "HSE06": 2.76, "DD-r²SCAN": 2.95, "HISS": 3.17, "r²SCAN": 2.35}], "agreement": {"margin": 0.03, "all methods": {"on_each_member's_sign": {"disagree": 0}, "on_each_pair's_order": {"disagree": 0}}, "DD-r²SCAN against HSE06": {"on_each_member's_sign": {"disagree": 0}, "on_each_pair's_order": {"disagree": 0}, "mean_difference": 0.145, "mean_absolute_difference_as_percent_of_the_mean_size": 5.4, "mean_absolute_difference_in_changes_between_members_as_percent_of_their_mean_size": 56.3}, "HISS against HSE06": {"on_each_member's_sign": {"disagree": 0}, "on_each_pair's_order": {"disagree": 0}, "mean_difference": 0.41, "mean_absolute_difference_as_percent_of_the_mean_size": 15.3, "mean_absolute_difference_in_changes_between_members_as_percent_of_their_mean_size": 0.0}, "r²SCAN against HSE06": {"on_each_member's_sign": {"disagree": 0}, "on_each_pair's_order": {"disagree": 0}, "mean_difference": -0.455, "mean_absolute_difference_as_percent_of_the_mean_size": 17.0, "mean_absolute_difference_in_changes_between_members_as_percent_of_their_mean_size": 56.3}}}, {"quantity": "the mean of the two charges' relaxation energies, in eV", "methods_and_checks": ["DFT, in supercells of 120 to 224 sites, with the screened hybrid HSE06, r²SCAN with 1/ε∞ of exact exchange (DD-r²SCAN), the middle-range hybrid HISS and plain r²SCAN. Each has its own band edges and its own curves, along the line between the two charges' minima. A small v is a vacancy. These missed their lab check: 20 in HSE06, mostly in GaN, were too large by 0.17 eV on average (53% of their mean), as an offset and not a factor, though changes within a host were good to 28%."], "members": [{"member": "(+2/+1)", "note": "It lies on the hexagonal site of C and the quasi-cubic site of C. Its own record has further notes. HSE06's, DD-r²SCAN's, HISS's and r²SCAN's rest on an extended curve.", "DD-r²SCAN": 0.57, "HISS": 0.64, "r²SCAN": 0.48}, {"member": "(+1/0)", "note": "It lies on the hexagonal site of C and the quasi-cubic site of C. Its own record has further notes.", "HSE06": 0.44, "DD-r²SCAN": 0.49, "HISS": 0.55, "r²SCAN": 0.38}]}, {"quantity": "the classical barrier to capturing an electron, in eV, where the level is in the gap and the curves give one under 2.5", "methods_and_checks": ["DFT, in supercells of 120 to 224 sites, with the screened hybrid HSE06, r²SCAN with 1/ε∞ of exact exchange (DD-r²SCAN), the middle-range hybrid HISS and plain r²SCAN. Each has its own band edges and its own curves, along the line between the two charges' minima. A small v is a vacancy. These missed their lab check: half of 16 in HSE06 were 0.12 to 2.3 eV where the measured activation energy is under 0.09, so a high one doesn't show that the real capture is slow."], "members": [{"member": "(+2/+1)", "note": "It lies on the hexagonal site of C and the quasi-cubic site of C. Its own record has further notes. HSE06's, HISS's and r²SCAN's rest on an extended curve.", "HSE06": 0.04, "HISS": 0.01, "r²SCAN": 0.01}, {"member": "(+1/0)", "note": "It lies on the hexagonal site of C and the quasi-cubic site of C. Its own record has further notes. HSE06's, DD-r²SCAN's and HISS's rest on an extended curve.", "HSE06": 0.0, "DD-r²SCAN": 0.03, "HISS": 0.01, "r²SCAN": 0.0}], "agreement": {"margin": 0.03, "all methods": {"on_each_member's_sign": {"agree": 0, "disagree": 0}, "on_each_pair's_order": {"agree": 0, "disagree": 0}}, "HISS against HSE06": {"on_each_member's_sign": {"agree": 0, "disagree": 0}, "on_each_pair's_order": {"agree": 0, "disagree": 0}, "mean_difference": -0.01, "mean_absolute_difference_as_percent_of_the_mean_size": null, "mean_absolute_difference_in_changes_between_members_as_percent_of_their_mean_size": 100.0}, "r²SCAN against HSE06": {"on_each_member's_sign": {"agree": 0, "disagree": 0}, "on_each_pair's_order": {"agree": 0, "disagree": 0}, "mean_difference": -0.015, "mean_absolute_difference_as_percent_of_the_mean_size": null, "mean_absolute_difference_in_changes_between_members_as_percent_of_their_mean_size": 75.0}}}, {"quantity": "the classical barrier to capturing a hole, in eV, where the level is in the gap and the curves give one under 2.5", "methods_and_checks": ["DFT, in supercells of 120 to 224 sites, with the screened hybrid HSE06, r²SCAN with 1/ε∞ of exact exchange (DD-r²SCAN), the middle-range hybrid HISS and plain r²SCAN. Each has its own band edges and its own curves, along the line between the two charges' minima. A small v is a vacancy. These missed their lab check: half of 16 in HSE06 were 0.12 to 2.3 eV where the measured activation energy is under 0.09, so a high one doesn't show that the real capture is slow."], "members": [{"member": "(+2/+1)", "note": "It lies on the hexagonal site of C and the quasi-cubic site of C. Its own record has further notes."}, {"member": "(+1/0)", "note": "It lies on the hexagonal site of C and the quasi-cubic site of C. Its own record has further notes."}]}]}